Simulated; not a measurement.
{"fragment": "CO2", "formula": "CO2", "face": "D0₂₃-ZrAl₃(110)", "about": "Part of a network of reactions for the thermal atomic layer deposition of ZrAl3 on itself. The slab was cut from the crystal at rev-vdW-DF2's lattice (a = 4.007, c = 17.296 Å), and is 8.6 Å thick, with its lowest 57% of atoms held and Al outermost. In rev-vdW-DF2 it had the lowest surface energy of 26 endings of 5 low-index faces that aren't polar, each in its smallest cell, at chemical potentials midway between those of the film's equilibria with its two neighbouring solids. In rev-vdW-DF2's tests of this slab with Cl, CO and an adatom, a finer k-mesh than the energies' moved an energy of adsorption by up to 0.03 eV (1.9%), a wider cell (where the site was the same) by 0.01 eV (0.7%), and more held layers by 0.05 eV (3.6%), where the percentages are of those energies' mean size. The film is taken to be this form of the crystal, though it may grow in another, or be amorphous.", "method": "Plane-wave PAW DFT. rev-vdW-DF2 made the structures and vibrations, from starts that learned potentials proposed, and r²SCAN+rVV10, optB88-vdW and RPBE are single points on those structures. optB88-vdW is close kin to rev-vdW-DF2, so their agreement shows little, and RPBE has no dispersion, so it binds large fragments too weakly. A star marks what is adsorbed. Each fragment is alone in its cell on a clean face, where a film that grows is crowded and rough. Energies are electronic, with no zero-point energy unless they say so. The slab is Al66Zr18, with its lowest 48 atoms held, in a cell of 1.47 nm² by 25 Å, with a dipole correction. Its k-mesh is 2×2 shifted for structures and 3×3 shifted for energies, which are extrapolated from a Gaussian smearing of 0.2 eV. Each energy had a search for lower electronic states. rev-vdW-DF2's also tested for a magnet, and the other methods have spin only where it found one. Free molecules and solids were relaxed in rev-vdW-DF2 too, in cells and meshes of their own, and each method has one cutoff for them and the slab. Atoms count as bonded within 1.22 times the sum of their covalent radii plus 0.1 Å, and hollows of different stacking aren't told apart. Wavenumbers are with the slab held still, so by the reduced mass the stretch of a bond to one of its atoms is too low, by up to about half where that atom is much the lighter.", "search": "The learned potential PET-MAD relaxed 112 starts, which were made by docking it at random sites. It then tried 64 changes to the lowest. Another learned potential relaxed 144 more starts. DFT relaxed 5 of the proposed structures.", "known_errors": ["Against 9 binding energies of H, O and small molecules on Ru, Rh and Ir, derived from measurements, the mean absolute error was 0.33 eV (29% of the mean size) in rev-vdW-DF2, 0.49 (43%) in r²SCAN+rVV10, 0.33 (29%) in optB88-vdW and 0.29 (25%) in RPBE. In rev-vdW-DF2, all of them were too strong. RPBE's error is mostly that of NH₃ and two alkanes, which it binds too weakly or not at all. In rev-vdW-DF2, 7 differences between them of over 0.2 eV (0.61 on average) were 25% off, and 100% had the right sign. So rev-vdW-DF2 missed our pass mark (0.2 eV and 25%, with differences under 50% off and 85% right in sign). Trends between faces are barely tested. No measured case had a halogen, a precursor or a large ligand, or was on Mo or a compound.", "A random 75 early fragments were searched again, about three times as hard and from another seed. In rev-vdW-DF2 that found a state over 0.1 eV lower (3% of a mean formation energy) in 6 of them, by at most 0.8 eV. The larger ones among them had had about 50 to 65 starts on PET-MAD, where later ones have 112."], "first_starts_that_became_something_else_on_PET-MAD": {"CO* + O*": 32}, "adsorption_energy_eV": {"reaction": "CO2(g) → CO2*", "rev-vdW-DF2": -1.02, "r²SCAN+rVV10": -1.05, "optB88-vdW": -1.07, "RPBE": -0.24, "range": "0.83 eV, 98% of their mean size (0.05 eV without RPBE)", "signs": "agree"}, "formation_energy_eV": {"reaction": "2 H2O(g) + CH4(g) → CO2* + 4 H2(g)", "rev-vdW-DF2": 0.97, "r²SCAN+rVV10": 1.27, "optB88-vdW": 0.8, "RPBE": 1.78, "range": "0.98 eV, 81% of their mean size (0.47 eV without RPBE)", "signs": "agree"}, "desorption": {"about": "Whole, by detailed balance with an ideal gas, assuming that every collision sticks with no barrier, on 15 sites a nm². It may react sooner. The adsorbate's atoms vibrate harmonically on a rigid slab, with imaginary modes and those under 50 cm⁻¹ raised to that, which understates the entropy of what is loosely bound.", "°C": [200, 300, 400], "rev-vdW-DF2_zero_point_change_on_adsorbing_eV": -0.01, "free_energy_of_adsorption_at_10_Pa_eV": {"rev-vdW-DF2": [0.15, 0.39, 0.64], "r²SCAN+rVV10": [0.11, 0.36, 0.6], "optB88-vdW": [0.09, 0.34, 0.58]}, "log10_rate_constant_per_s": {"rev-vdW-DF2": [5.7, 7.5, 8.8], "r²SCAN+rVV10": [5.3, 7.2, 8.5], "optB88-vdW": [5.1, 7.0, 8.4], "range": [0.6, 0.5, 0.4]}, "unbound_at_this_structure_or_too_weakly_bound_for_a_rate_in": ["RPBE"]}, "in_rev-vdW-DF2": {"bonded": "O to 1 Al (×2); C to 2 Al and 1 Zr", "bonds_to_the_slab_Å": {"O1–Al(s)": [1.86], "C2–Al(s)": [2.37, 2.48], "C2–Zr(s)": [2.47], "O3–Al(s)": [1.86]}, "own_bonds_Å": {"O1–C2": 1.31, "C2–O3": 1.31}, "bader_charge_e": -1.74, "bader_charges_e": {"O1": -1.32, "C2": 0.9, "O3": -1.32}, "work_function_eV": {"clean": 4.21, "with_it": 4.53}, "d_band_centre_of_the_bonded_atoms_when_clean_eV": 1.24, "largest_move_of_a_slab_atom_Å": 0.21, "wavenumbers_cm-1": "124 151 196 304 418 456 765 1114 1251", "poses_and_their_eV_above_it_on_the_structures_mesh": [["O to 1 Al (×2); C to 2 Al and 1 Zr", 0.0], ["C to 1 Al; O to 1 Al", 0.1], ["O to 1 Al (×2); C to 2 Al", 0.2], ["O to 1 Al (×2); C to 2 Al and 1 Zr", 0.21], ["C to 1 Al; O to 1 Al and 1 Zr", 0.43]], "structure_Å": "O1 0.00 0.00 1.56; C2 0.51 -0.96 0.84; O3 1.52 -1.60 1.38; Al(s) -0.73 0.94 0.14; Zr(s) -0.20 -1.56 -1.45; Al(s) 2.43 -2.19 -0.14"}, "run_times": ["a search for a fragment's poses with the learned potential PET-MAD (87 atoms): 511 s on 16 vCPUs (AMD EPYC).", "relaxations with a learned potential, and not DFT (87 atoms): 16 s on one shared H100.", "rev-vdW-DF2 relaxation of a slab, 6 runs (84 to 87 atoms): 34 to 147 s each on 16 vCPUs (AMD EPYC, Intel Xeon).", "rev-vdW-DF2 single point on a slab, with a search for lower electronic states, 4 runs (84 to 87 atoms): 63 to 846 s each on 16 vCPUs (AMD EPYC, Intel Xeon).", "r²SCAN+rVV10 single point on a slab, with a search for lower electronic states, 2 runs (84 to 87 atoms): 99 to 113 s each on 16 vCPUs (AMD EPYC).", "optB88-vdW single point on a slab, with a search for lower electronic states, 2 runs (84 to 87 atoms): 46 to 56 s each on 16 vCPUs (AMD EPYC).", "RPBE single point on a slab, with a search for lower electronic states, 2 runs (84 to 87 atoms): 28 to 31 s each on 16 vCPUs (AMD EPYC).", "rev-vdW-DF2 force constants of an adsorbate by finite differences in the DFT code (87 atoms): 277 s on 16 vCPUs (AMD EPYC)."]}